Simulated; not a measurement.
{"formula": "Cs3HI2", "space_group": "P-3m1", "property": "relaxed structure and formation energy", "method": {"name": "r²SCAN+rVV10", "program": "dft"}, "notes": ["A learned potential took the relaxation's first steps, and DFT finished it. No distortion of lower symmetry was looked for, except any that an order of spins or orbitals brings, so the crystal may be unstable against one.", "The values with spin–orbit coupling rest on a further run, with no atom moved. All the others leave it out.", "The hull is built from a list of measured and predicted phases of these elements, in the same method. Most of those were relaxed by a learned potential and then loosely by DFT, which in a few left the potential's cell as it was.", "A label such as Cs1 counts that element's sites, in the structure's order.", "The formation energy is relative to bcc Cs, H₂ molecules and solid I₂.", "Our list of phases has no other structure of this formula, so none was compared.", "The gap in r²SCAN+rVV10 is typically 20 to 30% too narrow, by our tests."], "structure": {"cell": {"a": 5.091, "c": 12.652}, "sites": [["Cs", "1a", 0, 0, 0], ["Cs", "2d", "1/3", "2/3", 0.378], ["H", "1b", 0, 0, 0.5], ["I", "2d", "1/3", "2/3", 0.8105]], "relaxed_in": "r²SCAN+rVV10", "before_relaxation": {"source": "a calculated one from the Open Quantum Materials Database", "space_group": "P-3m1", "cell": {"a": 5.192, "c": 12.959}, "sites": [["Cs", "1a", 0, 0, 0], ["Cs", "2d", "1/3", "2/3", 0.3712], ["H", "1b", 0, 0, 0.5], ["I", "2d", "1/3", "2/3", 0.8146]]}}, "values": {"formation_energy_eV_per_atom": -1.244, "energy_above_hull_meV_per_atom": 58, "cohesive_energy_eV_per_atom": 2.51, "band_gap_eV": 3.38, "gap_is_direct": false, "least_direct_gap_eV": 3.52, "density_g_per_cm3": 3.82, "volume_Å3_per_atom": 47.33, "magnetic_order": "none", "formation_energy_with_spin_orbit_eV_per_atom": -1.235, "band_gap_with_spin_orbit_eV": 3.38, "least_direct_gap_with_spin_orbit_eV": 3.5, "dimensions_of_bonding": 3, "is_polar": false, "nearest_neighbours_Å": {"Cs–H": 3.32, "Cs–I": 3.79}, "neighbours": {"Cs1": "6 I at 3.79 Å [CsI₆ octahedron, angles 84 to 96°]", "Cs2": "3 H at 3.32 Å and 3 I at 3.79 Å [CsH₃I₃ octahedron, uneven bonds, angles 85 to 100°]", "H": "6 Cs at 3.32 Å", "I": "6 Cs at 3.79 Å"}, "lowest_mixture_of_other_formulas": [{"formula": "CsI", "space_group": "Pm-3m", "share_of_atoms": 0.667, "formation_energy_eV_per_atom": -1.802, "structure_is_from": "the Materials Project"}, {"formula": "CsH", "space_group": "Pm-3m", "share_of_atoms": 0.333, "formation_energy_eV_per_atom": -0.3, "structure_is_from": "the Materials Project"}], "energy_above_that_mixture_meV_per_atom": 58}, "notes_on_the_results": {"notes": ["The CsH in the mixture lies 7 meV per atom below a measured form, which is in space group Fm-3m (COD 9008622).", "No moments survive from a start with parallel spins.", "The band gap is indirect, from H to A. The least direct gap lies at A."], "on_the_method": {"known_error": "On compounds with a large volume per atom in our tests, it missed measured formation enthalpies by 0.06 eV per atom and volumes by 1.7% on average. Its competing phases and elements may have used any of our builds. Put on one zero, their energies agreed within 0.13 meV per atom in nine of ten, but about one magnetic run in fifty ended in another state."}}, "run_times": {"relaxation_and_ground_state": ["The learned potential PET-MAD, first guess at the structure, which DFT may not use (6 atoms): 8 s on 4 vCPUs (AMD EPYC).", "r²SCAN+rVV10 single point, 2 runs (6 atoms): 6 s (36 k-points) and 10 s (50 k-points, spin-polarised) on 4 vCPUs (Intel Xeon).", "r²SCAN+rVV10 relaxation (6 atoms, 50 k-points, 7 steps): 13 s on 4 vCPUs (Intel Xeon).", "r²SCAN+rVV10 relaxation (6 atoms, 144 k-points, 2 steps): 6 s on 16 vCPUs (Intel Xeon).", "r²SCAN+rVV10 single point with band energies, 2 runs (6 atoms, 50 k-points): 15 s (bands at 42 k-points) and 17 s (bands at 53 k-points) on 4 vCPUs (Intel Xeon).", "r²SCAN+rVV10+SOC single point with band energies (6 atoms, 36 k-points, bands at 8 k-points): 6 s on 16 vCPUs (Intel Xeon).", "Together these used 7.8 vCPU-minutes."]}}